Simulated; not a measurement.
{"formula": "Li3Al2", "space_group": "R-3m", "property": "a structure, formation energy and energy above competing phases from up to four learned potentials", "method": {"name": "a look by learned potentials, starting from the crystal as relaxed in r²SCAN", "program": "UPET 0.3.1; MACE 0.3.16; ASE 3.30", "run_in": "the learned potential PET-MAD", "as_run": ["Learned potentials relaxed the crystal again, with its symmetry kept, so the structure and all values here come from their relaxations and not from DFT's. They give no moments and no gap. This is PET-MAD's structure."], "in_general": "Up to four learned potentials, and not DFT, relax the crystal, its elements and its likeliest competing phases: PET-MAD 1.6 and PET-OMATPES, which learned r²SCAN, and PET-OMat and MACE-MPA-0, which learned PBE. The first that suits it gives the values. None has dispersion or tells magnetic orders apart. For nine in ten dense, nonmagnetic crystals, volume was within 1% of r²SCAN's, and energy above competing phases within 25 meV per atom. ASE relaxes each structure, and our own scripts compare their energies. A gas is taken as a solid, with a fixed correction to r²SCAN's gas in the potentials that learned that functional."}, "notes": ["potential | learned from | space group | volume (Å³ per atom) | formation energy (eV per atom) | height above the lowest mixture (meV per atom)", "Fixed settings of the potentials' relaxations of a crystal and its competing phases, unless a run says otherwise: BFGS moves the atoms and the cell together, in steps of up to 0.15 Å, until the forces are under 0.003 eV/Å or ten energies in a row lie within 0.04 meV per atom. It stops after 300 steps, or fewer in a cell of over 20 atoms, and has then settled only if its energy moved by under 2 meV per atom in the last fifth of those steps."], "values": {"volume_in_a_learned_potential_at_its_own_relaxed_structure_in_Å³_per_atom": 16.35, "formation_energy_in_a_learned_potential_at_its_own_relaxed_structures_in_eV_per_atom": -0.195, "energy_above_competing_phases_in_a_learned_potential_at_its_own_relaxed_structures_in_meV_per_atom": -10}, "structure": {"cell": {"a": 4.45, "c": 14.153}, "sites": [["Li", "3a", 0, 0, 0], ["Li", "6c", 0, 0, 0.4032], ["Al", "6c", 0, 0, 0.1961]], "relaxed_in": "r²SCAN", "starting_structure": "a calculated one from the Materials Project"}, "notes_on_the_results": {"notes": ["Learned potentials relaxed the crystal again, with its symmetry kept, so the structure and all values here come from their relaxations and not from DFT's. They give no moments and no gap. This is PET-MAD's structure.", "Relaxed Li₃Al₂: space group R-3m, 5 atoms in the primitive cell, 16.35 Å³ per atom, 1.52 g/cm³", "{\"group\": \"R-3m\", \"cell\": {\"a\": 4.452, \"c\": 14.294}, \"sites\": [[\"Li\", \"3a\", 0, 0, 0], [\"Li\", \"6c\", 0, 0, 0.404], [\"Al\", \"6c\", 0, 0, 0.195]]}", "Neighbours: Li1 has 6 Li at 2.76 Å and 8 Al (2 at 2.79 and 6 at 3.24 Å). Li2 has 7 Li (1 at 2.74, 3 at 2.76 and 3 at 3.27 Å) and 7 Al (3 at 2.75, 1 at 2.99 and 3 at 3.12 Å). Al has 3 Al at 2.69 Å and 11 Li at 2.75 to 3.24 Å.", "PET-MAD | r²SCAN | R-3m | 16.35 | −0.195 | −10", "PET-OMATPES | r²SCAN | R-3m | 16.06 | −0.210 | −10", "PET-OMat | PBE | R-3m | 16.10 | −0.187 | −6", "MACE-MPA-0 | PBE | R-3m | 15.92 | −0.183 | −9", "Each potential's energies are on its own scale. It relaxed the elements too, and the listed phases that were likeliest to compete: 6 compounds of other formulas. In PET-MAD the energy above these competing phases is −10 meV per atom, which is the height above the mixture.", "In each potential, the lowest mixture is 60% Li₅Al₄ (structure by analogy, space group P-3m1) and 40% Li₂Al (from the Materials Project, space group Cmcm), by atoms.", "Relaxing the crystal took 9 steps in PET-MAD, 9 steps in PET-OMATPES (from PET-MAD's result), 8 steps in PET-OMat and 11 steps in MACE-MPA-0."]}, "run_times": {"this_calculation": ["The learned potentials MACE-MPA-0, PET-MAD, PET-OMat and PET-OMATPES, relaxation in each, 11 runs: from 16 s (1 atom) to 42 s (9 atoms) on 4 vCPUs, summing to 4.6 min."]}}